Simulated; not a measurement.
{"formula": "InAlF6", "space_group": "C2/m", "property": "band gap", "method": {"name": "HSE06, without phonons or spin–orbit coupling, but for the values that name the coupling", "program": "dft"}, "notes": ["Coordinates of k are in the reciprocal axes of the conventional cell."], "caution": "The crystal's structure or ground state is in some doubt; see the notes after the results.", "values": {"band_gap_eV": 7.32, "gap_type": "indirect", "valence_top_at": "zone-boundary point k = (0, 1, 0)", "conduction_bottom_at": "Γ", "least_direct_gap_eV": 7.41, "least_direct_gap_at": "Γ", "band_gap_with_spin_orbit_eV": 7.32}, "structure": {"cell": {"a": 4.964, "b": 8.056, "c": 4.855, "beta": 103.02}, "sites": [["In", "2a", 0, 0, 0], ["Al", "2d", 0, 0.5, 0.5], ["F", "4i", 0.2487, 0, 0.7135], ["F", "8j", 0.2063, 0.3485, 0.7353]], "relaxed_in": "r²SCAN+rVV10", "starting_structure": "a calculated one from the Alexandria database"}, "ground_state": {"method": "r²SCAN+rVV10", "program": "dft", "energy_above_hull_meV_per_atom": 80, "band_gap_eV": 5.84, "magnetic_order": "none"}, "notes_on_the_results": {"notes": ["Spin–orbit coupling doesn't change the gap in r²SCAN on this structure, and so is taken not to change HSE06's.", "The remaining notes are on the crystal's structure and ground state.", "Another structure of this formula, one from Alexandria in space group R-3, lies 77 meV per atom below the crystal."], "on_the_method": {"known_error": "In our tests on 19 halides to which it gave over 6 eV, HSE06 was 2 eV narrower than the measured gap on average."}}, "run_times": {"this_property": ["HSE06 single point with band energies (8 atoms, 63 k-points, bands at 7 k-points): 11 s on 16 vCPUs (AMD EPYC).", "r²SCAN single point, 2 runs (8 atoms): 5 s (96 k-points) and 10 s (432 k-points) on 4 vCPUs (AMD EPYC).", "r²SCAN single point with band energies, 2 runs (8 atoms, 96 k-points): 5 s (bands at 32 k-points) and 10 s (bands at 193 k-points) on 4 vCPUs (AMD EPYC).", "r²SCAN+SOC single point with band energies (8 atoms, 96 k-points, with a search for the band edges over many further k-points): 12 s on 16 vCPUs (AMD EPYC).", "Together these used 8.1 vCPU-minutes.", "Of these, the runs added for a study of the band edges with spin–orbit coupling (methods run: r²SCAN, r²SCAN+SOC) used 5.2 vCPU-minutes.", "A calculation may also rest on runs that weren't added for it."]}}